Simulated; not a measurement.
{"formula": "Ba2TiO3F", "space_group": "P4/nmm", "property": "altermagnetism and spin splitting", "method": {"name": "r²SCAN+U (U = 1.4 eV on Ti)", "program": "dft", "known_error": "Its classing of a given order agreed with a second analysis for all 137 antiferromagnets in our tests, so it is as sure as the calculated order and structure."}, "notes": ["These values belong to the calculated collinear order, which may well not be the real one, and another order would have others.", "In the calculated order, spins are opposed in all of the Ti–Ti pairs at 4.06 Å and in none at 5.74 Å. The real crystal's pattern can be another.", "The remaining notes are on the crystal's structure and ground state.", "r²SCAN+U can choose the wrong magnetic order, or give one to a crystal that really has none.", "A U can give moments to a compound with one d electron that really has none, as it does the metal SrVO₃, and VO₂, whose ions really pair."], "caution": "The crystal's structure or ground state is in some doubt; see the notes after the results.", "values": {"is_altermagnet": false, "largest_spin_moment_within_a_sphere_μB": 0.65}, "structure": {"origin_choice": 2, "cell": {"a": 4.056, "c": 13.766}, "sites": [["Ba", "2c", 0.25, 0.25, 0.1017], ["Ba", "2c", 0.25, 0.25, 0.3787], ["Ti", "2c", 0.25, 0.25, 0.7638], ["O", "2c", 0.25, 0.25, 0.9083], ["O", "4f", 0.75, 0.25, 0.2544], ["F", "2c", 0.25, 0.25, 0.5798]], "relaxed_in": "r²SCAN+U (U = 1.4 eV on Ti)", "starting_structure": "a calculated one from the Open Quantum Materials Database"}, "ground_state": {"method": "r²SCAN+U", "program": "dft", "energy_above_hull_meV_per_atom": 38, "magnetic_order": "antiferromagnetic", "kind_of_order_is_decided_in_this_method": false}, "notes_on_the_results": {"notes": ["It isn't an altermagnet, since a translation takes one spin's atoms to the other's, which makes the two spins' bands the same at every k-point. None of the orders that were searched is one.", "The remaining notes are on the crystal's structure and ground state.", "The lowest calculated mixture of competing phases rests on the fitted energy of Ti, with which that metal's compounds are usually off by 0.1 eV for each of its atoms, and seldom by over 0.3. Alloys and other metal-rich compounds of Ti are left out in r²SCAN+U, and one of them might lower the mixture.", "The magnetic order is undecided, since the lowest states are too close to rank with confidence.", "The gap depends on the order: in r²SCAN+U and on the same k-points, another state, with a net moment of 1.0 μB per formula unit, has a gap that is 0.63 eV narrower."]}}